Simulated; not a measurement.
{"formula": "MnN2F2", "space_group": "C2/m", "property": "a calculation that gave no result", "of": {"calculation": "the phonons' Boltzmann equation", "settings": {"functional": "r2SCAN", "temperature": 300, "grain": 100}}, "method": {"name": "the phonons' Boltzmann equation, for the crystal as relaxed in r²SCAN+rVV10", "program": "dft"}, "notes": ["The remaining notes are on the crystal's structure and ground state.", "Without a U, the gap in r²SCAN+rVV10 of a compound with moments on an open d shell can be several times too narrow.", "r²SCAN+rVV10 can choose the wrong magnetic order, or give one to a crystal that really has none."], "caution": "Some of these results are doubtful; see the notes after them.", "structure": {"cell": {"a": 5.784, "b": 3.336, "c": 7.535, "beta": 93.8}, "sites": [["Mn", "2a", 0, 0, 0], ["N", "4i", 0.0194, 0, 0.43], ["F", "4i", 0.3229, 0, 0.8776]], "relaxed_in": "r²SCAN+rVV10", "starting_structure": "a calculated one from the Alexandria database"}, "ground_state": {"method": "r²SCAN+rVV10", "program": "dft", "energy_above_hull_meV_per_atom": 70, "magnetic_order": "ferromagnetic", "kind_of_order_is_decided_in_this_method": false}, "notes_on_the_results": {"notes": ["The conductivity isn't settled, since the fitted force constants miss the harmonic forces by 17.1%, where the limit is 5%. That is a failure of the fit, which in a magnet or a metal can come of the electrons changing their state as the atoms move.", "The remaining notes are on the crystal's structure and ground state.", "The magnetic order is undecided, since the lowest states are too close to rank with confidence."]}, "run_times": {"this_calculation": ["Drawing of randomly displaced supercells: 1 s on 4 vCPUs (AMD EPYC).", "r²SCAN+rVV10 single point, 126 runs (spin-polarised): from 6 s to 27 s (both of those: 30 atoms, 2×2×2 k-mesh) on 16 vCPUs (Intel Xeon), summing to 25 min.", "r²SCAN+rVV10 single point, 96 runs (spin-polarised): from 14 s (20 atoms, 2×2×2 k-mesh) to 39 s (20 atoms, 12 k-points) on 4 vCPUs (Intel Xeon), summing to 36 min.", "PBEsol+U single point (5 atoms, 120 k-points, spin-polarised): 6 s on 4 vCPUs (Intel Xeon).", "PBEsol+U relaxation, 2 runs (5 atoms, 120 k-points, spin-polarised): 15 s (2 steps) and 40 s (16 steps) on 4 vCPUs (Intel Xeon).", "PBEsol+U relaxation (5 atoms, 484 k-points, spin-polarised, 2 steps): 11 s on 16 vCPUs (Intel Xeon).", "PBEsol+U single point with band energies, 2 runs (5 atoms, 484 k-points, spin-polarised): 21 s (bands at 17 k-points) and 30 s (bands at 167 k-points) on 4 vCPUs (Intel Xeon).", "PBEsol+U DFPT permittivity and Born charges with their ground state (5 atoms, 120 k-points, further k-points of its own for the field's response, spin-polarised): 11 s on 16 vCPUs (Intel Xeon).", "phono3py, harmonic phonons, after a fit of force constants to given forces (5 atoms, 2,618 q-points): 28 s on 16 vCPUs (AMD EPYC).", "Together these used 9.3 vCPU-hours."]}}